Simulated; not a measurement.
{"formula": "Ca2MoO4", "space_group": "Pbca", "property": "Bader charges", "method": {"name": "r²SCAN+U (U = 2.7 eV on Mo), with Bader's analysis of the density", "program": "our DFT code", "known_error": "In our tests on over 100 crystals, our DFT code's and VASP's mean charges of an element differed by 0.01 e in the median, and by about 0.3 e at most, in perchlorates, where our DFT code's match a calculation with all the electrons."}, "notes": ["A Bader charge is not an oxidation state: in a salt it's usually smaller, and in an alloy it also counts how the atoms share the space.", "Our own script averages the atoms' charges, and gives any maximum of the density on a bond between two like atoms of a non-metal or metalloid to those atoms.", "The remaining notes are on the crystal's structure and ground state.", "The gap in r²SCAN+U may be too narrow, but a U on Mo or W can also open a gap in a crystal that is really a metal.", "r²SCAN+U can choose the wrong magnetic order, or give one to a crystal that really has none."], "values": {"mean_charges_e": {"Ca": 1.58, "Mo": 2.31, "O": -1.37}, "mean_basin_volumes_Å3": {"Ca": 12.1, "Mo": 10.4, "O": 14.5}}, "structure": {"cell": {"a": 5.575, "b": 5.692, "c": 11.647}, "sites": [["Ca", "8c", 0.0089, 0.0553, 0.35], ["Mo", "4a", 0, 0, 0], ["O", "8c", 0.0875, 0.0356, 0.8334], ["O", "8c", 0.1971, 0.2103, 0.5333]], "relaxed_in": "r²SCAN+U (U = 2.7 eV on Mo)", "starting_structure": "a calculated one from the Alexandria database"}, "ground_state": {"method": "r²SCAN+U", "program": "our DFT code", "energy_above_hull_meV_per_atom": 22, "magnetic_order": "antiferromagnetic"}, "run_times": {"this_property": ["Our DFT code, r²SCAN+U single point with Bader charges (28 atoms, 100 k-points, spin-polarised): 44 s on 16 vCPUs (AMD EPYC)."]}}